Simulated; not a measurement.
{"formula": "Zr5ZnAl4", "space_group": "P4/mmm", "property": "orbital make-up of the electronic states", "method": {"name": "r²SCAN, with Löwdin's projections of the states", "program": "our DFT code", "known_error": "In our tests on 61 crystals, our DFT code and VASP agreed within 0.05 eV on a centre and 1 point on a share nine times in ten, but another choice of orbitals often changes a share by 10 to 60% of itself, and typically moves a centre by 0.1 eV, or by 0.3 for an early metal's d and 0.7 for a metal's p."}, "notes": ["Our DFT code projects the states on free atoms' orbitals, made orthogonal by Löwdin's method, and our own script averages over energy, so counts and shares are approximate.", "A shell's centre is the mean energy of the middle 80% of its filled states, over all its element's atoms, and its marks are the means around their 10% and 90% points. Its count includes its share of the bonds, so a formally empty shell has one too.", "In our tests against measurement (in arXiv:1505.05245 and arXiv:2007.11150), r²SCAN put the d states of Zn and Cd 1.6 to 3.2 eV too high.", "Energies are from the Fermi level, and states are counted down to −17 eV. A shell may have gaps between its marks, so its centre is a mean and needn't be a level. Weight in a distant band can pull a mark far out, and the centre too.", "Densities of states are of both spins, and are converged to about 5%, except beside narrow peaks and in dips. Those at the Fermi level are averaged over about 0.1 eV, so beside a steep edge they take in its tail.", "The rest of the states lies in shells that aren't named, such as most elements' outer s, or in no orbital, as between the atoms. Most metals' empty p shells aren't projected on, so their neighbours' counts and shares take in part of that weight."], "caution": "The crystal's structure or ground state is in some doubt; see the notes after the results.", "structure": {"cell": {"a": 3.04, "c": 20.605}, "sites": [["Zr", "1a", 0, 0, 0], ["Zr", "2g", 0, 0, 0.203], ["Zr", "2g", 0, 0, 0.4038], ["Zn", "1d", 0.5, 0.5, 0.5], ["Al", "2h", 0.5, 0.5, 0.1014], ["Al", "2h", 0.5, 0.5, 0.3038]], "relaxed_in": "r²SCAN", "starting_structure": "a calculated one from the Alexandria database"}, "values": {"filled_shells": {"Zr 4d": {"electrons_per_atom": 3.3, "centre_eV": -1.75, "lower_mark_eV": -4.7, "upper_mark_eV": -0.3}, "Zn 3d": {"electrons_per_atom": 9.9, "centre_eV": -7.24, "lower_mark_eV": -7.4, "upper_mark_eV": -7.0}, "Al 3p": {"electrons_per_atom": 2.2, "centre_eV": -2.68, "lower_mark_eV": -5.9, "upper_mark_eV": -0.8}}, "states_at_the_fermi_level_per_eV_per_atom": 0.76, "mean_states_per_eV_per_atom_in_ranges_from_the_fermi_level": {"−1.5 to 0 eV": 0.72, "−0.3 to 0 eV": 0.8, "0 to 0.3 eV": 0.71, "0 to 1.5 eV": 0.54}, "shares_at_the_fermi_level_percent": {"Zr 4d": 76, "Al 3p": 14, "the rest": 10}, "states_at_the_fermi_level_per_eV_per_atom_of_its_element": {"Zr 4d": 1.16, "Zn 3d": 0.023, "Al 3p": 0.26}}, "ground_state": {"method": "r²SCAN", "program": "our DFT code", "energy_above_hull_meV_per_atom": 75, "magnetic_order": "ferromagnetic", "kind_of_order_is_decided_in_this_method": false}, "notes_on_the_results": {"notes": ["Within 1.5 eV of the Fermi level the density of states, per eV and atom and averaged over about 0.1 eV, is highest (0.89) at −1.15 eV. It stays above half of that from −2.98 to +0.78 eV, which reaches beyond those 1.5 eV. Within 1.5 eV of the Fermi level it is lowest (0.42) at +0.85 eV.", "The remaining notes are on the crystal's structure and ground state.", "The magnetic order is undecided, since the lowest states are too close to rank with confidence. DFT often gives a metal weak moments that the real one lacks, so this one's may not be real."]}, "run_times": {"this_property": ["Our DFT code, r²SCAN single point with density of states, 3 runs (10 atoms, 1,936-point k-mesh for the density of states, spin-polarised): from 45 s (432 k-points) to 66 s (972 k-points) on 16 vCPUs (AMD EPYC), summing to 2.6 min."]}}